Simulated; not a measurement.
{"formula": "Li2RuO4", "space_group": "P4_122", "property": "orbital make-up of the electronic states", "method": {"name": "r²SCAN, with Löwdin's projections of the states", "program": "our DFT code", "known_error": "In our tests on 61 crystals, our DFT code and VASP agreed within 0.05 eV on a centre and 1 point on a share nine times in ten, but another choice of orbitals often changes a share by 10 to 60% of itself, and typically moves a centre by 0.1 eV, or by 0.3 for an early metal's d and 0.7 for a metal's p."}, "notes": ["Our DFT code projects the states on free atoms' orbitals, made orthogonal by Löwdin's method, and our own script averages over energy, so counts and shares are approximate.", "A shell's centre is the mean energy of the middle 80% of its filled states, over all its element's atoms, and its marks are the means around their 10% and 90% points. Its count includes its share of the bonds, so a formally empty shell has one too.", "What a shell has below the lowest energy that is counted, as in the 2s bands of N, O and F, is left out, so its count can be short.", "Energies are from the Fermi level, and states are counted down to −12 eV. A shell may have gaps between its marks, so its centre is a mean and needn't be a level. Weight in a distant band can pull a mark far out, and the centre too.", "Densities of states are of both spins, and are converged to about 5%, except beside narrow peaks and in dips. Those at the Fermi level are averaged over about 0.1 eV, so beside a steep edge they take in its tail.", "The rest of the states lies in shells that aren't named, such as most elements' outer s, or in no orbital, as between the atoms. Most metals' empty p shells aren't projected on, so their neighbours' counts and shares take in part of that weight.", "The remaining notes are on the crystal's structure and ground state.", "Without a U, r²SCAN can turn an insulating oxide or halide with moments into a metal.", "r²SCAN can give a metal moments that are too large, or that the real one lacks, and can choose the wrong order."], "caution": "The crystal's structure or ground state is in some doubt; see the notes after the results.", "values": {"filled_shells": {"Ru 4d": {"electrons_per_atom": 5.4, "centre_eV": -5.06, "lower_mark_eV": -6.8, "upper_mark_eV": -0.6}, "O 2p": {"electrons_per_atom": 4.9, "centre_eV": -3.3, "lower_mark_eV": -6.2, "upper_mark_eV": -1.3}}, "states_at_the_fermi_level_per_eV_per_atom": 0.18, "mean_states_per_eV_per_atom_in_ranges_from_the_fermi_level": {"−1.5 to 0 eV": 0.26, "−0.3 to 0 eV": 0.39, "0 to 0.3 eV": 0.18, "0 to 1.5 eV": 0.32}, "shares_at_the_fermi_level_percent": {"O 2p": 55, "Ru 4d": 41, "the rest": 4}, "states_at_the_fermi_level_per_eV_per_atom_of_its_element": {"Ru 4d": 0.52, "O 2p": 0.17}}, "structure": {"cell": {"a": 5.953, "c": 8.187}, "sites": [["Li", "4a", 0, 0.2354, 0], ["Li", "4c", 0.2585, 0.2585, 0.375], ["Ru", "4b", 0.5, 0.2238, 0], ["O", "8d", 0.0291, 0.2693, 0.7399], ["O", "8d", 0.2714, 0.4816, 0.9801]], "relaxed_in": "r²SCAN", "starting_structure": "a calculated one from the Alexandria database"}, "ground_state": {"method": "r²SCAN", "program": "our DFT code", "energy_above_hull_meV_per_atom": 44, "magnetic_order": "ferromagnetic"}, "notes_on_the_results": {"notes": ["Within 1.5 eV of the Fermi level the density of states, per eV and atom and averaged over about 0.1 eV, is highest (0.67) at +1.30 eV. Unaveraged, it is under 0.002, as in a gap or a very light band, from about −1.17 to −0.62 eV.", "The remaining notes are on the crystal's structure and ground state.", "The ground state leaves out spin–orbit coupling, which is strong on Ru, and can change or remove the moments, and with them the order and any gap."]}, "run_times": {"this_property": ["Our DFT code, r²SCAN single point with density of states (28 atoms, 180 k-points, 968-point k-mesh for the density of states, spin-polarised): 97 s on 16 vCPUs (AMD EPYC)."]}}